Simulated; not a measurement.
{"formula": "HfCu8In3", "space_group": "R3m", "property": "relaxed structure and formation energy", "method": {"name": "r²SCAN", "program": "dft", "known_error": "On alloys and other crystals with few anions or none in our tests, it missed measured formation enthalpies by 0.05 eV per atom and volumes by 1.5% on average. Its competing phases and elements may have used any of our builds. Put on one zero, their energies agreed within 0.13 meV per atom in nine of ten, but about one magnetic run in fifty ended in another state."}, "notes": ["A learned potential took the relaxation's first steps, and DFT finished it. No distortion of lower symmetry was looked for, except any that an order of spins or orbitals brings, so the crystal may be unstable against one.", "The values with spin–orbit coupling rest on a further run, with no atom moved. All the others leave it out.", "The hull is built from a list of measured and predicted phases of these elements, in the same method. Most of those were relaxed by a learned potential and then loosely by DFT, which in a few left the potential's cell as it was.", "In our tests the cohesive energies of 22 transition metals missed by 0.4 eV per atom on average, and a compound carries its elements' errors in proportion.", "The states at the Fermi level are averaged over about 0.1 eV.", "A label such as Cu1 counts that element's sites, in the structure's order.", "The formation energy is relative to hcp Hf, fcc Cu and tetragonal In.", "Our list of phases has no other structure of this formula, so none was compared."], "structure": {"cell": {"a": 4.967, "c": 24.442}, "sites": [["Hf", "3a", 0, 0, 0], ["Cu", "3a", 0, 0, 0.1874], ["Cu", "3a", 0, 0, 0.6872], ["Cu", "9b", 0.1664, 0.8336, 0.2713], ["Cu", "9b", 0.1672, 0.8328, 0.7702], ["In", "3a", 0, 0, 0.3748], ["In", "3a", 0, 0, 0.4995], ["In", "3a", 0, 0, 0.8758]], "relaxed_in": "r²SCAN", "before_relaxation": {"source": "a calculated one from the Alexandria database", "space_group": "R3m", "cell": {"a": 5.016, "c": 24.872}, "sites": [["Hf", "3a", 0, 0, 0], ["Cu", "3a", 0, 0, 0.1872], ["Cu", "3a", 0, 0, 0.6868], ["Cu", "9b", 0.1664, 0.8336, 0.2713], ["Cu", "9b", 0.1675, 0.8325, 0.7695], ["In", "3a", 0, 0, 0.3742], ["In", "3a", 0, 0, 0.4986], ["In", "3a", 0, 0, 0.8763]]}}, "values": {"formation_energy_eV_per_atom": -0.11, "energy_above_hull_meV_per_atom": 0, "cohesive_energy_eV_per_atom": 3.84, "band_gap_eV": 0.0, "states_at_fermi_level_per_eV_per_atom": 0.24, "unenhanced_sommerfeld_coefficient_mJ_per_K2_per_mol_of_atoms": 0.56, "density_g_per_cm3": 9.84, "volume_Å3_per_atom": 14.51, "magnetic_order": "none", "formation_energy_with_spin_orbit_eV_per_atom": -0.111, "band_gap_with_spin_orbit_eV": 0.0, "states_at_fermi_level_with_spin_orbit_per_eV_per_atom": 0.24, "dimensions_of_bonding": 3, "is_polar": true, "nearest_neighbours_Å": {"Cu–Cu": 2.48, "Cu–In": 2.91, "Hf–Cu": 2.91}, "neighbours": {"Hf": "12 Cu at 2.91 Å and 4 In at 3.04 Å", "Cu1": "6 Cu at 2.50 Å and 6 In (3 at 2.91 and 3 at 2.92 Å) [icosahedron]", "Cu2": "6 Cu (3 at 2.48 and 3 at 2.49 Å), 3 Hf at 2.91 Å and 3 In at 2.91 Å [icosahedron]", "Cu3": "6 Cu (3 at 2.48, 2 at 2.49 and 1 at 2.50 Å), 4 In (3 at 2.91 and 1 at 2.94 Å) and 2 Hf at 2.91 Å [icosahedron]", "Cu4": "6 Cu (2 at 2.48, 3 at 2.49 and 1 at 2.50 Å), 1 Hf at 2.91 Å and 5 In (2 at 2.91, 2 at 2.92 and 1 at 2.95 Å) [icosahedron]", "In1": "12 Cu at 2.91 Å, 3 Hf at 3.04 Å and 1 In at 3.05 Å", "In2": "12 Cu (3 at 2.91, 6 at 2.92 and 3 at 2.94 Å) and 4 In at 3.05 Å", "In3": "12 Cu (6 at 2.91, 3 at 2.92 and 3 at 2.95 Å), 1 Hf at 3.04 Å and 3 In at 3.05 Å"}, "lowest_mixture_of_other_formulas": [{"formula": "HfCu5", "space_group": "F-43m", "share_of_atoms": 0.5, "formation_energy_eV_per_atom": -0.133, "structure_is_by_analogy": true}, {"formula": "CuIn", "space_group": "P6/mmm", "share_of_atoms": 0.5, "formation_energy_eV_per_atom": -0.061, "structure_is_from": "Alexandria"}], "energy_above_that_mixture_meV_per_atom": -13}, "notes_on_the_results": {"notes": ["The relaxed crystal is itself among the listed phases, one from Alexandria.", "No lower state came from starting with parallel or opposed spins."]}, "run_times": {"relaxation_and_ground_state": ["The learned potential PET-MAD, first guess at the structure, which DFT may not use (12 atoms): 10 s on 4 vCPUs (Intel Xeon).", "r²SCAN single point, 10 runs: from 9 s (12 atoms, 64 k-points, spin-polarised) to 3.0 min (24 atoms, 128 k-points, spin-polarised, light settings) on 4 vCPUs, summing to 9.5 min.", "r²SCAN relaxation, 2 runs (12 atoms): 22 s (256 k-points, 5 steps) and 32 s (500 k-points, 4 steps) on 4 vCPUs (AMD EPYC).", "r²SCAN single point with band energies (12 atoms, 256 k-points, bands at 150 k-points): 40 s on 4 vCPUs (AMD EPYC 9R45).", "r²SCAN single point with density of states (12 atoms, 108 k-points, 864-point k-mesh for the density of states): 22 s on 4 vCPUs (AMD EPYC 9R45).", "r²SCAN+SOC single point with density of states (12 atoms, 108 k-points, 864-point k-mesh for the density of states): 69 s on 16 vCPUs (Intel Xeon).", "Together these used 65 vCPU-minutes."]}}